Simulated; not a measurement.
{"formula": "La2Ir3AuSi4", "space_group": "P-4m2", "property": "plasma frequency and Fermi velocity", "method": {"name": "r²SCAN", "program": "The DFT code and BoltzTraP2 26.3.1", "known_error": "In our tests on 28 metals, its plasma frequencies missed the measured ones by 13% in the median and were mostly too high, most of all in the magnets Fe and FeSn, at 1.7 and 2.6 times the measured."}, "notes": ["BoltzTraP2 interpolated the bands from 288 irreducible k-points. The sums over the Fermi surface are at 300 K, without spin–orbit coupling. The plasma frequency is Drude's, unscreened. All electrons are taken to have one mean free path λ, which isn't calculated. Correlations that make electrons heavier are left out."], "values": {"plasma_frequency_eV": 4.16, "rms_fermi_velocity_1e5_m_per_s": 5.0, "resistivity_times_mean_free_path_1e-16_ohm_m2": 14.8, "lowest_plasma_frequency_eV": 2.0, "highest_plasma_frequency_eV": 4.89, "resistivity_times_mean_free_path_along_best_axis_1e-16_ohm_m2": 10.7, "resistivity_times_mean_free_path_along_worst_axis_1e-16_ohm_m2": 59.2}, "structure": {"cell": {"a": 4.267, "c": 9.962}, "sites": [["La", "2g", 0, 0.5, 0.2598], ["Ir", "1a", 0, 0, 0], ["Ir", "2g", 0, 0.5, 0.6218], ["Au", "1b", 0.5, 0.5, 0], ["Si", "1c", 0.5, 0.5, 0.5], ["Si", "1d", 0, 0, 0.5], ["Si", "2g", 0, 0.5, 0.8627]], "relaxed_in": "r²SCAN", "starting_structure": "a calculated one from the Alexandria database"}, "ground_state": {"method": "r²SCAN", "program": "dft", "energy_above_hull_meV_per_atom": 71, "magnetic_order": "none"}, "notes_on_the_results": {"notes": ["The plasma frequency is 4.89 eV in the ab plane and 2.00 along c, with a root mean square of 4.16. On their own k-mesh, these sums have 0.48 states per eV and atom at the Fermi level.", "The resistivity times λ is 10.7 × 10⁻¹⁶ Ω m² in the ab plane and 59.2 along c, with a harmonic mean of 14.8."]}, "run_times": {"this_property": ["r²SCAN single point with band energies (10 atoms, 256 k-points, bands at 50 k-points): 19 s on 4 vCPUs (AMD EPYC).", "r²SCAN single point with band energies, 4 runs (10 atoms, 256 k-points): from 12 s (bands at 126 k-points) to 60 s (bands at 320 k-points) on 16 vCPUs (AMD EPYC), summing to 1.8 min.", "BoltzTraP2, band interpolation and Boltzmann transport, 3 runs (10 atoms, 8 bands): from 4 s (50 irreducible k-points) to 5 s (288 irreducible k-points) on 4 vCPUs (AMD EPYC), summing to 13 s.", "Together these used 31 vCPU-minutes."]}}